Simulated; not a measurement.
{"formula": "La6CuAl", "space_group": "I4/mmm", "property": "magnetic ground state among collinear orders", "method": {"name": "r²SCAN", "program": "dft", "known_error": "On metals with no moment on V to Ni or in an f shell in our tests, it told rightly whether a magnet has a net moment or is an antiferromagnet in 4 of 7, gave moments to 7 of 18 that have no magnetic order, and made weak magnets' moments several times too large. Its competing phases and elements may have used any of our builds. Put on one zero, their energies agreed within 0.13 meV per atom in nine of ten, but about one magnetic run in fifty ended in another state."}, "notes": ["The moments are spins alone, and a site's is that within a sphere whose radius is about 0.4 of its atom's shortest bond.", "A label such as La2 counts that element's sites, in the structure's order.", "r²SCAN can give a metal moments that are too large, or that the real one lacks, and can choose the wrong order."], "caution": "Some of these results are doubtful; see the notes after them.", "values": {"magnetic_order": "antiferromagnetic", "kind_of_order_is_decided_in_this_method": true, "net_moment_μB_per_formula_unit": 0.0, "site_moments_μB": {"La2": [0.24, -0.24]}, "list_of_orders": [{"order": "the ground state's order (spins opposed in all of the La2–La2 pairs at 3.47 Å)", "energy_meV_per_magnetic_atom": -32}, {"order": "weak moments", "energy_meV_per_magnetic_atom": -16.6}, {"order": "spins opposed in none of the La2–La2 pairs at 3.47 Å, half of the La1–La1 pairs at 3.84 Å and half of the La1–La2 pairs at 3.85 Å (0.2 μB on only 1/3 of the La)", "energy_meV_per_magnetic_atom": -2.2}, {"order": "parallel spins (0.2 μB on only 1/3 of the La)", "energy_meV_per_magnetic_atom": 0}]}, "structure": {"cell": {"a": 5.451, "c": 17.44}, "sites": [["La", "4e", 0, 0, 0.255], ["La", "8g", 0, 0.5, 0.0998], ["Cu", "2a", 0, 0, 0], ["Al", "2b", 0, 0, 0.5]], "relaxed_in": "r²SCAN", "starting_structure": "a calculated one from the Alexandria database"}, "ground_state": {"method": "r²SCAN", "program": "dft", "energy_above_hull_meV_per_atom": 54}, "notes_on_the_results": {"notes": ["By their coarse meshes of k-points, the list's energies can be several meV off.", "Spins are opposed in all of the La2–La2 pairs at 3.48 Å and in none at 3.85 Å. The spins form alternating (001) layers, 3.5 to 5.2 Å apart.", "This is the lowest state found from nine collinear starts. The list's distances and energies, per magnetic atom, are from rougher runs with fewer k-points, on the structure relaxed from parallel spins. With the two compared states relaxed and with the full k-points, this state lies 38 meV per magnetic atom below parallel spins. The list leaves out further states, from +0.4 up. The atoms that count as magnetic here are 2/3 of the La."]}}